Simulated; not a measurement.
{"formula": "CuCrGeS4", "space_group": "Imma", "property": "magnetic ground state among collinear orders", "method": {"name": "r²SCAN", "program": "dft", "known_error": "On insulators without a U in our tests, it told rightly whether a magnet has a net moment or is an antiferromagnet in 124 of 135, missed measured ordered moments by 0.4 μB on average, and gave an order to 9 of 22 that really have none. Its competing phases and elements may have used one too. Put on one zero, their energies agreed within 0.13 meV per atom in nine of ten, but about one magnetic run in fifty ended in another state."}, "notes": ["The moments are spins alone, and a site's is that within a sphere whose radius is about 0.4 of its atom's shortest bond.", "A label such as S1 counts that element's sites, in the structure's order."], "caution": "Some of these results are doubtful; see the notes after them.", "structure": {"cell": {"a": 7.017, "b": 7.063, "c": 9.866}, "sites": [["Cu", "4e", 0, 0.25, 0.6314], ["Cr", "4c", 0.25, 0.25, 0.25], ["Ge", "4a", 0, 0, 0], ["S", "8h", 0, 0.0179, 0.2426], ["S", "8i", 0.2396, 0.25, 0.0072]], "relaxed_in": "r²SCAN", "starting_structure": "a calculated one from the Alexandria database"}, "values": {"magnetic_order": "antiferromagnetic", "kind_of_order_is_decided_in_this_method": true, "net_moment_μB_per_formula_unit": 0.0, "site_moments_μB": {"Cr": [2.68, -2.68], "S1": [0.06, -0.06], "S2": [0.03, -0.03]}, "list_of_orders": [{"order": "the ground state's order (spins opposed in none of the Cr–Cr pairs at 3.51 Å, all at 6.08 Å, 4/5 at 7.01 Å and none at 7.06 Å)", "energy_meV_per_magnetic_atom": -25}, {"order": "spins opposed in none of the Cr–Cr pairs at 3.51 Å, half at 6.08 Å, 2/5 at 7.01 Å and all at 7.06 Å", "energy_meV_per_magnetic_atom": -13.5}, {"order": "spins opposed in half of the Cr–Cr pairs at 3.51 Å, half at 6.08 Å, 3/5 at 7.01 Å and all at 7.06 Å", "energy_meV_per_magnetic_atom": -8.6}, {"order": "spins opposed in half of the Cr–Cr pairs at 3.51 Å, half at 6.08 Å, 3/5 at 7.01 Å and none at 7.06 Å", "energy_meV_per_magnetic_atom": -8.3}, {"order": "spins opposed in all of the Cr–Cr pairs at 3.51 Å, all at 6.08 Å, none at 7.01 Å and none at 7.06 Å", "energy_meV_per_magnetic_atom": -5.6}, {"order": "parallel spins", "energy_meV_per_magnetic_atom": 0}]}, "ground_state": {"method": "r²SCAN", "program": "dft", "energy_above_hull_meV_per_atom": 0}, "notes_on_the_results": {"notes": ["By their coarse meshes of k-points, the list's energies can be several meV off.", "Spins are parallel out to 3.51 Å, and opposed in all of the Cr–Cr pairs at 6.07 Å and in 4/5 at 7.01 Å. The spins form alternating (001) layers, 4.9 Å apart.", "This is the lowest state found from nine collinear starts. The list's distances and energies, per Cr, are from rougher runs with fewer k-points, on the structure relaxed from parallel spins. With the two compared states relaxed and with the full k-points, this state lies 25 meV per Cr below parallel spins. The list leaves out further states, from +2.0 up. In the list, the state at 0 is a metal.", "Without a U, the gap in r²SCAN of a compound with moments on an open d shell can be several times too narrow."]}}